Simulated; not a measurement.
{"subject": "A step of wet etching: the Si–N bond of SiH(OH)₂–NHSiH₃, attacked in water by water, with 3 further water molecules", "context": "The cluster is a free molecule that stands for one site of silicon nitride, with no lattice to hold it. The etchant is met in rinses and every aqueous bath. Clusters and etchants are crossed systematically, so this needn't be a workable etch, and one step's rate isn't a film's etch rate.", "cluster_smiles": "O[SiH:1](O)[NH:2][SiH3]", "etchant_smiles": "[OH2:3]", "numbered_atoms": "1 is the centre, 2 leaves it, and 3 or an atom like it attacks. Protons on N, O, S and halogens are free to move, so the names are of the starting forms.", "total_charge": 0, "method": {"search": "A learned potential (OrbMol-v2), with a correction for the solvent that we fitted to DFT, searched at random for the complexes, intermediates and saddles, with protons passing directly or by way of the other molecules. It kept only paths on which the named etchant breaks the named bond, though a water may bind the centre too, and which leave the cluster's other bonds whole. So an attack by another of the molecules, on another bond or on a capping group may be faster. Most of that search ran on a quicker network that we taught to copy the potential, which then refined the lowest. All structures are closed shells, so no path by way of radicals, or of the solid's own electrons and holes, was searched.", "structures_and_vibrations": "B3LYP-D4 in PySCF, in a C-PCM continuum of water with SMD's radii (but at least 2 Å for metals), then converged the lowest candidates, followed each saddle downhill to both its ends by relaxations in short steps, and gave the vibrations, by differences of its forces. Its basis is def2-SVP on H to F, and def2-TZVP on heavier atoms without the main groups' f functions, with diffuse functions on N, chalcogens and halogens. Every structure, vibration and energy here is from DFT or beyond. ", "energies": "Final energies are single points by PySCF, in the def2-TZVPD basis with density fitting, in SMD's continuum of water at 25 °C, with SMD18's radii for Br and I and at least 2 Å for each metal. Elements past Kr have def2's scalar-relativistic core potentials, and there is no other relativity, no spin–orbit coupling and no counterpoise correction. The second continuum is C-PCM, with 1.2 times the van der Waals radii (1.32 Å for H, and at least 2.4 Å for metals) and no surface tensions. The values in a vacuum are on the same structures. There most ions with two or more negative charges don't bind their last electrons, which only the basis holds in. CCSD(T) is a composite estimate of its basis limit in a vacuum, with ωB97M-V's solvation energy added: Hartree–Fock in quadruple zeta, MP2's correlation extrapolated from triple and quadruple zeta (both by PySCF), and Psi4's DLPNO-CCSD(T) less its local MP2 in triple zeta, with its normal cut-offs, but for a tight one on pairs and looser ones on triples. The bases are jun-cc-pV(n+d)Z for H, B to F and Al to Cl, cc-pwCVnZ for the d block, and aug-cc-pwCVnZ less its highest diffuse shell for the heavier p block, with core potentials from Cu on. The d block's outer cores and the heavier p block's d shells are correlated, and other cores are frozen. On 14 small reactions of ours, the local approximation was 0.014 eV (0.6% of their mean size) from canonical CCSD(T) on average, and at most 0.04 eV (3%), and bound every complex a little too weakly.", "charges_and_bond_orders": "Charges, Wiberg's bond orders (both in intrinsic atomic orbitals) and frontier levels are ωB97M-V's in SMD. Atoms are numbered by their lines in that point's own structure, and angles are in degrees.", "free_energies": "A free energy adds to each method's energy the zero-point and thermal terms of a rigid rotor and harmonic oscillator, with Grimme's free-rotor entropy for soft modes, at 1 mol/L. Each state is the lowest arrangement that was found for it, with no symmetry number or entropy of conformers, so values are for one bond. Changes of conformer and of hydrogen bonds, the moves of protons away from an intermediate's centre or within the reactants' and products' complexes, and a metal's uptake of water are all taken to be fast.", "barriers_and_rates": "The barrier is the largest rise in free energy along the path, from the separate reactants, their complex, or any intermediate that is reached before that rise's top. B3LYP-D4, with estimated thermal terms, judges which minima off the path are so reached. But where such a minimum seemed deep enough to raise the barrier, and its way in lay within about 30 kJ/mol of that top, ωB97M-V at 25 °C settles it for all methods. Every method's barrier is along the path that is lowest by ωB97M-V, which needn't be its own lowest. Rates are Eyring's, with no tunnelling or recrossing. The continuum is that of pure water at 25 °C at every temperature, which is a rough stand-in for a hot or concentrated bath, and its own entropy is counted in the energy. Bringing molecules together costs a gas's entropy here, so a barrier from the separate reactants probably grows too fast with temperature, by roughly 15 kJ/mol in 100 K, and these rates give no reliable activation energy."}, "known_errors": "These calculations missed their check against measurements, in every method. On 31 measured rates of molecules in water, ωB97M-V's barriers are 13 kJ/mol (17%) off on average, which is over a hundredfold in rate. It orders 49 of 53 clearly different pairs of molecules' rates rightly, but its differences are about as far off as the measured ones are large. Against 19 etch rates of Si, Ge and their compounds, each taken as one site's barrier, it's 27 kJ/mol (30%) off, and orders only 16 of 21 clear pairs rightly, so it doesn't predict selectivities. Its 22 activation energies are 30 kJ/mol (51%) too low on average. No molecule tested an oxidation, fluoride's attack on Si, or any bond of Si or Ge but Si–O, and nothing tested HfO₂, ZrO₂, a low-k film or any III–V compound but AlN. For Si–N bonds, ωB97M-V's barriers are 38 kJ/mol (40%) too low on average against six etch rates of silicon nitride, and they wrongly make it faster than silica in dilute HF. In our own tests, three new searches in place of the one, with an earlier and less thorough way of following them up, moved 102 barriers by 4 kJ/mol (6%) on average, 13 of them by over 10, and by at most 26. Converging and vibrating the structures again in a triple-zeta basis on every atom moved 21 smaller cases' barriers by 1.2 kJ/mol (1.4%) on average, and by at most 4. The forces leave out the grid's response. Adding it, on a finer grid, moved 34 structures' free energies by 0.3 kJ/mol on average (0.4% of a typical barrier), and by at most 3.", "separate_reactants": {"about": "The zero of every level is the cluster alone at 1 mol/L, and the etchant together with its waters at 13.8 mol/L, which is pure water's 55.3 shared among such clusters, each in the continuum.", "cluster": {"centre": "Si2", "centre's_charge": 1.65, "centre's_neighbours": [{"atoms": "Si2–N4", "group": "NH(Si), which leaves", "length_ang": 1.708, "bond_order": 0.79, "charge": -1.21, "hydrogen_bonds_accepted": 0}, {"atoms": "Si2–O1", "group": "OH", "length_ang": 1.649, "bond_order": 0.76, "charge": -0.91, "hydrogen_bonds_accepted": 0, "angle_from_the_leaving_atom": 112}, {"atoms": "Si2–O3", "group": "OH", "length_ang": 1.65, "bond_order": 0.73, "charge": -0.92, "hydrogen_bonds_accepted": 0, "angle_from_the_leaving_atom": 103}, {"atoms": "Si2–H7", "group": "H", "length_ang": 1.475, "bond_order": 0.84, "charge": -0.22, "angle_from_the_leaving_atom": 116}], "highest_filled_eV": -9.888, "lowest_empty_eV": 0.871}, "etchant_with_its_waters": {"molecules": "4 H₂O", "highest_filled_eV": -11.552}}, "mechanism": "direct: no adduct of the new group was found to lie on the path", "lowest_path_found": [{"point": "the reactants' complex", "molecules": "Si₂H₇NO₂ + 4 H₂O", "free_energy_at_25_C_kJ_per_mol": {"ωB97M-V": 14.0, "PBE0-D3(BJ)": 10.0, "r²SCAN-D4": 9.0, "LC-ωPBE-D3(BJ)": 15.2, "CCSD(T)": 16.5, "ωB97M-V in C-PCM": 15.0}, "energy_without_thermal_terms_by_ωB97M-V_kJ_per_mol": -37.4, "centre": "Si2", "centre's_charge": 1.62, "centre's_neighbours": [{"atoms": "Si2–N4", "group": "NH(Si), which leaves", "length_ang": 1.721, "bond_order": 0.76, "charge": -1.22, "hydrogen_bonds_accepted": 0}, {"atoms": "Si2–O1", "group": "OH", "length_ang": 1.641, "bond_order": 0.78, "charge": -0.94, "hydrogen_bonds_accepted": 0, "angle_from_the_leaving_atom": 109}, {"atoms": "Si2–O3", "group": "OH", "length_ang": 1.644, "bond_order": 0.77, "charge": -0.94, "hydrogen_bonds_accepted": 0, "angle_from_the_leaving_atom": 109}, {"atoms": "Si2–H11", "group": "H", "length_ang": 1.476, "bond_order": 0.84, "charge": -0.22, "angle_from_the_leaving_atom": 114}]}, {"point": "saddle 1", "what": "Between the two ends of its descents, Si2–O9 forms, Si2–N4 breaks, H18 moves from O6 to O3, H21 moves from O8 to O6 and H24 moves from O9 to O8.", "unstable_mode_per_cm": "87i", "that_mode_mostly_changes": ["Si2–N4"], "free_energy_at_25_C_kJ_per_mol": {"ωB97M-V": 82.6, "PBE0-D3(BJ)": 79.3, "r²SCAN-D4": 70.7, "LC-ωPBE-D3(BJ)": 83.0, "CCSD(T)": 91.8, "ωB97M-V in C-PCM": 89.9}, "energy_without_thermal_terms_by_ωB97M-V_kJ_per_mol": 42.8, "centre": "Si2", "centre's_charge": 1.62, "centre's_neighbours": [{"atoms": "Si2–N4", "group": "NH₂(Si), which leaves", "length_ang": 2.646, "bond_order": 0.13, "charge": -1.0, "hydrogen_bonds_accepted": 0}, {"atoms": "Si2–O1", "group": "OH", "length_ang": 1.655, "bond_order": 0.73, "charge": -0.92, "hydrogen_bonds_accepted": 0, "angle_from_the_leaving_atom": 80}, {"atoms": "Si2–O3", "group": "O", "length_ang": 1.573, "bond_order": 1.0, "charge": -1.06, "hydrogen_bonds_accepted": 2, "angle_from_the_leaving_atom": 87}, {"atoms": "Si2–O9", "group": "OH₂", "length_ang": 1.82, "bond_order": 0.46, "charge": -0.72, "hydrogen_bonds_accepted": 0, "angle_from_the_leaving_atom": 172}, {"atoms": "Si2–H11", "group": "H", "length_ang": 1.468, "bond_order": 0.82, "charge": -0.23, "angle_from_the_leaving_atom": 76}], "other_changing_bonds": [{"atoms": "O8–H24", "length_ang": 1.413, "bond_order": 0.26}, {"atoms": "O9–H24", "length_ang": 1.071, "bond_order": 0.57}], "other_imaginary_modes_counted_as_real_per_cm": ["14i"]}, {"point": "the products' complex", "molecules": "SiH₄O₃ + SiH₅N + 3 H₂O", "free_energy_at_25_C_kJ_per_mol": {"ωB97M-V": -16.6, "PBE0-D3(BJ)": -21.0, "r²SCAN-D4": -25.7, "LC-ωPBE-D3(BJ)": -15.1, "CCSD(T)": -14.0, "ωB97M-V in C-PCM": -17.8}, "energy_without_thermal_terms_by_ωB97M-V_kJ_per_mol": -69.8, "centre": "Si2", "centre's_charge": 1.67, "centre's_neighbours": [{"atoms": "Si2–N4", "group": "NH₂(Si), which leaves", "length_ang": 3.811, "bond_order": 0, "charge": -0.99, "hydrogen_bonds_accepted": 1}, {"atoms": "Si2–O1", "group": "OH", "length_ang": 1.647, "bond_order": 0.73, "charge": -0.92, "hydrogen_bonds_accepted": 1}, {"atoms": "Si2–O3", "group": "OH", "length_ang": 1.64, "bond_order": 0.77, "charge": -0.94, "hydrogen_bonds_accepted": 0}, {"atoms": "Si2–O9", "group": "OH", "length_ang": 1.64, "bond_order": 0.78, "charge": -0.94, "hydrogen_bonds_accepted": 0}, {"atoms": "Si2–H11", "group": "H", "length_ang": 1.471, "bond_order": 0.85, "charge": -0.22}]}], "barrier": {"at_25_C_kJ_per_mol": {"ωB97M-V": 82.6, "PBE0-D3(BJ)": 79.3, "r²SCAN-D4": 70.7, "LC-ωPBE-D3(BJ)": 83.0, "CCSD(T)": 91.8, "ωB97M-V in C-PCM": 89.9}, "range_over_the_methods_kJ_per_mol": 21.1, "that_range_as_percent_of_ωB97M-V's_barrier": 26, "by_ωB97M-V_it_runs": "from the separate reactants to saddle 1", "its_parts_by_ωB97M-V_kJ_per_mol": {"energy_in_a_vacuum": 73.4, "the_continuum": -30.6, "zero_point_energy": 0.8, "thermal_enthalpy": 0.2, "minus_T_times_entropy": 38.8}, "the_same_rise_by_the_structures'_B3LYP-D4_kJ_per_mol": 78.4}, "rates": [{"celsius": 25, "barrier_by_ωB97M-V_kJ_per_mol": 82.6, "log10_of_the_rate_per_second_in_pure_water": {"ωB97M-V": -1.7, "PBE0-D3(BJ)": -1.1, "r²SCAN-D4": 0.4, "LC-ωPBE-D3(BJ)": -1.7, "CCSD(T)": -3.3, "ωB97M-V in C-PCM": -3.0}}, {"celsius": 80, "barrier_by_ωB97M-V_kJ_per_mol": 90.8, "log10_of_the_rate_per_second_in_pure_water": {"ωB97M-V": -0.6, "PBE0-D3(BJ)": -0.1, "r²SCAN-D4": 1.2, "LC-ωPBE-D3(BJ)": -0.6, "CCSD(T)": -1.9, "ωB97M-V in C-PCM": -1.6}}, {"celsius": 160, "barrier_by_ωB97M-V_kJ_per_mol": 102.9, "log10_of_the_rate_per_second_in_pure_water": {"ωB97M-V": 0.5, "PBE0-D3(BJ)": 0.9, "r²SCAN-D4": 2.0, "LC-ωPBE-D3(BJ)": 0.5, "CCSD(T)": -0.6, "ωB97M-V in C-PCM": -0.3}}], "another_path": {"mechanism": "associative: the centre takes a new group, and the bond breaks afterwards", "points": ["the reactants' complex", {"point": "saddle 2", "what": "Between the two ends of its descents, Si2–O7 forms, H10 moves from O8 to O1 and H21 moves from O7 to O8.", "unstable_mode_per_cm": "848i", "that_mode_mostly_changes": ["O8–H10", "O1–H10"], "free_energy_at_25_C_kJ_per_mol": {"ωB97M-V": 86.9, "PBE0-D3(BJ)": 80.6, "r²SCAN-D4": 70.5, "LC-ωPBE-D3(BJ)": 85.4, "CCSD(T)": 96.7, "ωB97M-V in C-PCM": 86.2}, "energy_without_thermal_terms_by_ωB97M-V_kJ_per_mol": 35.0, "centre": "Si2", "centre's_charge": 1.59, "centre's_neighbours": [{"atoms": "Si2–N4", "group": "NH₂(Si), which leaves", "length_ang": 1.966, "bond_order": 0.43, "charge": -0.94, "hydrogen_bonds_accepted": 0}, {"atoms": "Si2–O1", "group": "OH", "length_ang": 1.61, "bond_order": 0.88, "charge": -1.03, "hydrogen_bonds_accepted": 0, "angle_from_the_leaving_atom": 94}, {"atoms": "Si2–O3", "group": "OH", "length_ang": 1.655, "bond_order": 0.74, "charge": -0.93, "hydrogen_bonds_accepted": 0, "angle_from_the_leaving_atom": 90}, {"atoms": "Si2–O7", "group": "OH₂", "length_ang": 2.098, "bond_order": 0.31, "charge": -0.73, "hydrogen_bonds_accepted": 0, "angle_from_the_leaving_atom": 176}, {"atoms": "Si2–H11", "group": "H", "length_ang": 1.473, "bond_order": 0.82, "charge": -0.23, "angle_from_the_leaving_atom": 92}], "other_changing_bonds": [{"atoms": "O1–H10", "length_ang": 1.194, "bond_order": 0.44}, {"atoms": "O8–H10", "length_ang": 1.227, "bond_order": 0.42}, {"atoms": "O8–H21", "length_ang": 1.644, "bond_order": 0.14}]}, {"point": "intermediate 1", "what": "an adduct", "molecules": "Si₂H₉NO₃ + 3 H₂O", "free_energy_at_25_C_kJ_per_mol": {"ωB97M-V": 18.3, "PBE0-D3(BJ)": 19.8, "r²SCAN-D4": 13.1, "LC-ωPBE-D3(BJ)": 21.1, "CCSD(T)": 22.3, "ωB97M-V in C-PCM": 18.6}, "energy_without_thermal_terms_by_ωB97M-V_kJ_per_mol": -38.7, "centre": "Si2", "centre's_charge": 1.61, "centre's_neighbours": [{"atoms": "Si2–N4", "group": "NH₂(Si), which leaves", "length_ang": 2.167, "bond_order": 0.31, "charge": -0.95, "hydrogen_bonds_accepted": 0}, {"atoms": "Si2–O1", "group": "OH", "length_ang": 1.664, "bond_order": 0.73, "charge": -0.94, "hydrogen_bonds_accepted": 0, "angle_from_the_leaving_atom": 84}, {"atoms": "Si2–O3", "group": "OH", "length_ang": 1.658, "bond_order": 0.73, "charge": -0.93, "hydrogen_bonds_accepted": 0, "angle_from_the_leaving_atom": 83}, {"atoms": "Si2–O7", "group": "OH", "length_ang": 1.743, "bond_order": 0.6, "charge": -0.89, "hydrogen_bonds_accepted": 1, "angle_from_the_leaving_atom": 177}, {"atoms": "Si2–H11", "group": "H", "length_ang": 1.48, "bond_order": 0.81, "charge": -0.25, "angle_from_the_leaving_atom": 82}]}, {"point": "saddle 3", "what": "Between the two ends of its descents, Si2–N4 breaks.", "unstable_mode_per_cm": "124i", "that_mode_mostly_changes": ["Si2–N4"], "free_energy_at_25_C_kJ_per_mol": {"ωB97M-V": 20.4, "PBE0-D3(BJ)": 22.8, "r²SCAN-D4": 16.2, "LC-ωPBE-D3(BJ)": 25.1, "CCSD(T)": 25.5, "ωB97M-V in C-PCM": 19.9}, "energy_without_thermal_terms_by_ωB97M-V_kJ_per_mol": -36.1, "centre": "Si2", "centre's_charge": 1.63, "centre's_neighbours": [{"atoms": "Si2–N4", "group": "NH₂(Si), which leaves", "length_ang": 2.386, "bond_order": 0.21, "charge": -0.97, "hydrogen_bonds_accepted": 0}, {"atoms": "Si2–O1", "group": "OH", "length_ang": 1.653, "bond_order": 0.74, "charge": -0.94, "hydrogen_bonds_accepted": 0, "angle_from_the_leaving_atom": 81}, {"atoms": "Si2–O3", "group": "OH", "length_ang": 1.648, "bond_order": 0.74, "charge": -0.93, "hydrogen_bonds_accepted": 0, "angle_from_the_leaving_atom": 81}, {"atoms": "Si2–O7", "group": "OH", "length_ang": 1.721, "bond_order": 0.62, "charge": -0.89, "hydrogen_bonds_accepted": 1, "angle_from_the_leaving_atom": 176}, {"atoms": "Si2–H11", "group": "H", "length_ang": 1.471, "bond_order": 0.83, "charge": -0.23, "angle_from_the_leaving_atom": 77}]}, "the products' complex"], "barrier_at_25_C_kJ_per_mol": {"ωB97M-V": 86.9, "PBE0-D3(BJ)": 80.6, "r²SCAN-D4": 70.5, "LC-ωPBE-D3(BJ)": 85.4, "CCSD(T)": 96.7, "ωB97M-V in C-PCM": 86.2}}, "net_reaction": {"about": "That bond's reaction with the neutral reagent, between separate molecules in the continuum with no explicit water, each at 1 mol/L but for water, which is pure. Against eight measured equilibria, ωB97M-V's net reactions are 28 kJ/mol (109%) too favourable for the four in which HF replaces a borate's OH, and 6 (47%) off on average for the rest.", "smiles": "O + O[SiH](O)N[SiH3] >> N[SiH3] + O[SiH](O)O", "free_energy_at_25_C_kJ_per_mol": {"ωB97M-V": -37.7, "PBE0-D3(BJ)": -35.0, "r²SCAN-D4": -39.5, "LC-ωPBE-D3(BJ)": -34.2, "CCSD(T)": -36.0, "ωB97M-V in C-PCM": -41.7}, "energy_without_thermal_terms_by_ωB97M-V_kJ_per_mol": -22.7}, "other_saddles_or_held_points": {"about": "These are the structures' own B3LYP-D4 energies, with no thermal terms, above the reactants' complex. None is on the paths above.", "list": [{"between": ["the reactants' complex", "an adduct"], "is_a_saddle": true, "energy_kJ_per_mol": 49.1, "changing_bonds_ang": ["Si–O 2.24"]}, {"between": ["intermediate 1", "an adduct"], "is_a_saddle": true, "energy_kJ_per_mol": 75.7, "changing_bonds_ang": ["N–H 1.46", "O–H 1.11"]}, {"between": ["an adduct", "an adduct"], "is_a_saddle": true, "energy_kJ_per_mol": 77.0, "changing_bonds_ang": ["O–H 1.05", "O–H 1.19", "O–H 1.46", "O–H 1.23"]}, {"between": ["the reactants' complex", "an adduct"], "is_a_saddle": true, "energy_kJ_per_mol": 78.2, "changing_bonds_ang": ["Si–O 1.84", "O–H 1.06", "O–H 1.20", "O–H 1.45", "O–H 1.22"]}, {"between": ["the products' complex", "an adduct"], "is_a_saddle": true, "energy_kJ_per_mol": 86.1, "changing_bonds_ang": ["Si–N 2.38", "O–H 1.50", "O–H 1.28", "O–H 1.15", "O–H 1.05", "O–H 1.04", "O–H 1.49"]}, {"between": ["intermediate 1", "an adduct"], "is_a_saddle": true, "energy_kJ_per_mol": 86.7, "changing_bonds_ang": ["N–H 1.53", "O–H 1.10", "O–H 1.08", "O–H 1.37"]}]}, "starts_in_the_search": 9321, "series": ["Si(OH)₂R–NHSiH₃, in which what changes is the group R on the centre", "SiH(OH)₂–NHSiH₃ with each etchant"], "structures_ang": {"the separate cluster": ["O 0.982 -0.563 -2.240", "Si -0.048 -0.750 -0.965", "O -1.412 0.172 -1.075", "N 0.648 -0.229 0.505", "Si -0.038 0.747 1.766", "H 1.426 0.293 -2.352", "H -0.391 -2.183 -1.034", "H -2.083 -0.057 -1.736", "H 1.610 -0.528 0.670", "H -1.376 0.244 2.165", "H -0.198 2.170 1.367", "H 0.881 0.684 2.928"], "the reactants' complex": ["O -1.716 1.673 -0.601", "Si -1.033 0.691 -1.725", "O 0.602 0.809 -1.841", "N -1.443 -0.945 -1.382", "Si -0.649 -2.407 -1.859", "O 1.715 2.211 1.584", "O 1.984 -0.202 0.266", "O -0.833 1.346 1.942", "O 0.078 -1.256 1.899", "H -1.460 1.557 0.350", "H -1.544 1.186 -3.018", "H 1.146 0.419 -1.110", "H -2.308 -1.071 -0.852", "H 0.262 -2.952 -0.818", "H -1.663 -3.451 -2.156", "H 0.160 -2.140 -3.073", "H 1.966 1.406 1.074", "H 1.781 2.943 0.951", "H 1.366 -0.712 0.853", "H 2.766 -0.759 0.137", "H -1.302 1.767 2.678", "H 0.061 1.776 1.896", "H 0.405 -1.514 2.773", "H -0.343 -0.374 2.033"], "saddle 1": ["O -2.222 0.851 0.840", "Si -0.771 0.798 0.045", "O -0.042 -0.572 -0.212", "N 0.085 0.631 2.543", "Si 1.811 0.410 2.523", "O 1.363 -1.289 -2.270", "O -0.439 -2.645 1.391", "O -0.228 0.317 -3.636", "O -1.405 1.167 -1.620", "H -3.005 0.582 0.335", "H -0.023 2.043 0.259", "H -0.302 -1.857 0.786", "H -0.262 1.497 2.958", "H 2.399 1.298 1.490", "H 2.092 -1.006 2.199", "H 2.469 0.738 3.819", "H 2.267 -0.956 -2.166", "H 0.869 -1.011 -1.429", "H -1.765 2.053 -1.798", "H -1.131 -3.167 0.962", "H 0.436 -0.330 -3.246", "H -0.823 -0.212 -4.192", "H -0.458 -0.147 2.920", "H -0.914 0.805 -2.501"], "the products' complex": ["O -0.382 1.471 0.621", "Si 1.038 1.842 -0.127", "O 2.110 0.612 0.039", "N -0.366 -0.140 2.810", "Si -0.061 -1.791 2.309", "O 1.386 -1.542 -1.452", "O -2.368 0.222 -0.826", "O -0.509 -0.030 -2.778", "O 0.696 2.189 -1.693", "H -0.348 0.900 1.456", "H 1.665 3.039 0.455", "H -3.087 0.846 -1.009", "H 0.316 0.239 3.472", "H 1.364 -1.879 1.924", "H -0.933 -2.082 1.148", "H -0.337 -2.796 3.370", "H 2.086 -1.838 -2.053", "H 1.914 -0.225 -0.460", "H 0.269 1.471 -2.223", "H -1.725 0.726 -0.272", "H 0.713 -1.113 -2.033", "H -0.831 -0.147 -3.685", "H -1.297 0.030 3.200", "H -1.310 -0.005 -2.193"], "saddle 2": ["O -0.379 0.530 -1.324", "Si 0.293 1.281 -0.069", "O 0.124 0.718 1.478", "N -1.247 2.473 0.199", "Si -2.869 1.681 0.057", "O 1.668 -1.549 1.827", "O 2.018 0.110 -0.299", "O 0.805 -1.471 -1.964", "O 0.737 -3.290 -0.025", "H 0.142 -0.467 -1.726", "H 1.209 2.419 -0.255", "H 0.635 -0.077 1.747", "H -1.178 3.230 -0.494", "H -3.217 1.639 -1.375", "H -2.794 0.341 0.663", "H -3.830 2.528 0.798", "H 2.174 -1.960 2.543", "H 1.326 -2.282 1.248", "H -1.145 2.941 1.108", "H 2.209 -0.437 0.497", "H 1.794 -0.566 -1.013", "H 0.988 -1.559 -2.910", "H -0.186 -3.556 0.104", "H 0.725 -2.675 -0.816"], "intermediate 1": ["O 1.300 0.826 0.877", "Si 0.694 0.187 -0.534", "O -0.246 -1.176 -0.433", "N 2.321 -1.227 -0.312", "Si 2.303 -2.586 -1.459", "O -0.333 2.454 2.440", "O -0.627 1.290 -0.812", "O -2.550 1.556 0.996", "O -3.000 -0.977 -0.090", "H 0.729 1.480 1.344", "H 1.418 0.509 -1.784", "H -1.224 -1.058 -0.394", "H 2.285 -1.554 0.659", "H 3.685 -3.078 -1.679", "H 1.750 -2.104 -2.743", "H 1.472 -3.663 -0.885", "H -0.239 3.411 2.317", "H -1.210 2.234 2.050", "H 3.176 -0.667 -0.383", "H -0.347 2.161 -1.130", "H -1.871 1.532 0.261", "H -3.021 -0.128 0.406", "H -3.267 -1.653 0.552", "H -3.200 2.226 0.734"], "saddle 3": ["O 1.284 0.947 0.302", "Si 0.651 0.181 -1.018", "O -0.192 -1.212 -0.764", "N 2.494 -1.280 -0.612", "Si 2.252 -2.426 0.700", "O -0.421 2.483 1.840", "O -0.673 1.199 -1.429", "O -2.608 1.567 0.386", "O -2.896 -1.121 -0.250", "H 0.679 1.556 0.793", "H 1.444 0.308 -2.251", "H -1.171 -1.147 -0.638", "H 3.262 -0.622 -0.456", "H 1.529 -1.767 1.809", "H 3.548 -2.928 1.233", "H 1.482 -3.574 0.176", "H -0.328 3.441 1.733", "H -1.290 2.264 1.431", "H 2.676 -1.735 -1.511", "H -0.421 2.054 -1.809", "H -1.952 1.511 -0.361", "H -2.969 -0.199 0.088", "H -3.085 -1.687 0.514", "H -3.294 2.186 0.094"]}, "run_times": ["search by a learned potential (OrbMol-v2) plus a model of solvation (24 atoms): 572 s on 32 vCPUs (AMD EPYC).", "convergence of saddles, with the descents to their ends, by B3LYP-D4 in C-PCM water, in PySCF, 10 runs (24 atoms): 223 to 993 s each on 8 vCPUs (AMD EPYC, Intel Xeon).", "relaxation of the lowest candidates by B3LYP-D4 in C-PCM water, in PySCF, 4 runs (24 atoms): 40 to 308 s each on 8 vCPUs (AMD EPYC, Intel Xeon).", "vibrations by B3LYP-D4 in C-PCM water, in PySCF, 6 runs (24 atoms): 425 to 638 s each on 16 vCPUs (AMD EPYC).", "search by a learned potential (OrbMol-v2) plus a model of solvation, 2 runs (12 atoms): 86 to 287 s each on 16 vCPUs (AMD EPYC).", "relaxation of the lowest candidates by B3LYP-D4 in C-PCM water, in PySCF, 5 runs (3 to 12 atoms): 17 to 133 s each on 4 vCPUs (AMD EPYC).", "vibrations by B3LYP-D4 in C-PCM water, in PySCF, 5 runs (3 to 12 atoms): 7 to 235 s each on 4 vCPUs (AMD EPYC, Intel Xeon).", "search by a learned potential (OrbMol-v2) plus a model of solvation, 3 runs (3 to 8 atoms): 10 to 155 s each on 4 vCPUs (AMD EPYC).", "def2-TZVPD single points in PySCF, in four functionals in SMD water, and in ωB97M-V also in C-PCM and a vacuum, 11 runs (3 to 24 atoms): 18 to 624 s each on 4 vCPUs (AMD EPYC, Intel Xeon)."]}